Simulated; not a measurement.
{"step": "CH3C(C)CH3* → CH3C(C)CH2* + H*", "face": "Al₃Ti(110)", "about": "Part of a network of reactions for the thermal atomic layer deposition of Al3Ti on itself. The slab was cut from the crystal at rev-vdW-DF2's lattice (a = 3.833, c = 8.610 Å), and is 8.1 Å thick, with its lowest 57% of atoms held and Al outermost. In rev-vdW-DF2 it had the lowest surface energy of 23 endings of 9 low-index faces that aren't polar, each in its smallest cell, at chemical potentials midway between those of the film's equilibria with its two neighbouring solids. In rev-vdW-DF2's tests of this slab with Cl, CO and an adatom, a finer k-mesh than the energies' moved an energy of adsorption by up to 0.03 eV (1.9%), a wider cell (where the site was the same) by 0.007 eV (0.5%), and more held layers by 0.07 eV (4.5%), where the percentages are of those energies' mean size.", "method": "Plane-wave PAW DFT in our DFT code. rev-vdW-DF2 made the structures and vibrations, from starts that learned potentials proposed, and r²SCAN+rVV10, optB88-vdW and RPBE are single points on those structures. optB88-vdW is close kin to rev-vdW-DF2, so their agreement shows little, and RPBE has no dispersion, so it binds large fragments too weakly. A star marks what is adsorbed. Each fragment is alone in its cell on a clean face, where a film that grows is crowded and rough. Energies are electronic, with no zero-point energy unless they say so. The slab is Al66Ti18, with its lowest 48 atoms held, in a cell of 1.40 nm² by 25 Å, with a dipole correction. Its k-mesh is 2×2 shifted for structures and 3×3 shifted for energies, which are extrapolated from a Gaussian smearing of 0.2 eV. Each energy had a search for lower electronic states. rev-vdW-DF2's also tested for a magnet, and the other methods have spin only where it found one. Wavenumbers are with the slab held still, so by the reduced mass the stretch of a bond to one of its atoms is too low, by up to about half where that atom is much the lighter. Reactants and products are each at their lowest found, and apart, from runs that aren't among those timed here. Atoms count as bonded within 1.22 times the sum of their covalent radii plus 0.1 Å, and hollows of different stacking aren't told apart.", "search": "The learned potential PET-MAD began 18 scans and 40 guesses with the bonds half made, and refined the lowest, which it also tried at 24 other places. Another learned potential climbed from 32 copies of the lowest tops. DFT tried 4 of the lowest paths, and a lower one may exist. Moves between sites and conformers are taken to be faster than the step. One calculator jumped between all these structures, which is the likely cause of any warning on its trajectory's energy.", "known_errors": ["Against 15 barriers of small molecules on Ru, Rh, Ir and NiAl, derived from measurements (three are those of functionals that match molecular beams, one of them RPBE), the mean absolute error was 0.41 eV (46% of the mean size) in rev-vdW-DF2, 0.50 (55%) in r²SCAN+rVV10, 0.35 (39%) in optB88-vdW and 0.16 (18%) in RPBE. On average rev-vdW-DF2 put the 7 from the gas 0.56 eV (77%) too low, the 5 splittings on the surface 0.29 eV (31%) too low and the 3 recombinations 0.28 eV (22%) too high. In rev-vdW-DF2, 29 differences between them of over 0.2 eV (0.87 on average) were 58% off, and 86% had the right sign. So rev-vdW-DF2 missed our pass mark (0.2 eV and 25%, with differences under 50% off and 85% right in sign). RPBE met it. Trends between faces are barely tested. No measured case had a halogen, a precursor or a large ligand, or was on Mo or a silicide.", "A random 162 steps were searched again on PET-MAD alone, about three times as hard and from another seed. In rev-vdW-DF2 its top was over 0.1 eV lower (about 14% of a typical barrier) in 24, and that much higher in 11. Only 10 of the lower ones were converged saddles that lead to the products, and those were at most 0.5 eV lower.", "As a test of the program alone, VASP made r²SCAN+rVV10 single points on the same structures for 1099 steps of smaller fragments without spin. Its barriers differed from our DFT code's by a mean 0.004 eV (0.6% of their mean size), and by at most 0.03."], "outcome": "The top is a saddle that was converged on DFT's forces, with a negative curvature along its mode. DFT relaxations from its two sides gave the structures before and after it. Those could stop at 0.05 eV/Å, so either may be a shelf and no true minimum.", "top_above_the_reactants_eV": {"rev-vdW-DF2": 1.18, "r²SCAN+rVV10": 1.3, "optB88-vdW": 1.18, "RPBE": 1.23, "range": "0.12 eV, 10% of their mean size (0.12 eV without RPBE)"}, "reaction_energy_eV": {"rev-vdW-DF2": 0.29, "r²SCAN+rVV10": 0.33, "optB88-vdW": 0.31, "RPBE": 0.51, "range": "0.22 eV, 61% of their mean size (0.04 eV without RPBE)", "signs": "agree"}, "rates": {"about": "By transition-state theory, at kT/h over the highest in free energy of the top and the two sides, with no tunnelling, diffusion or count of equivalent paths. Where two fragments meet, a constant is per site, and is to be multiplied by both coverages. The adsorbate's atoms vibrate harmonically on a rigid slab, with imaginary modes and those under 50 cm⁻¹ raised to that, which understates the entropy of what is loosely bound.", "°C": [200, 300, 400], "forward": {"rev-vdW-DF2_zero_point_change_to_the_top_eV": -0.2, "rev-vdW-DF2_prefactor_over_the_top_at_300_°C_per_s": "9.4e+12", "log10_rate_constant_per_s": {"rev-vdW-DF2": [2.4, 4.3, 5.6], "r²SCAN+rVV10": [1.1, 3.2, 4.7], "optB88-vdW": [2.4, 4.3, 5.6], "RPBE": [1.9, 3.9, 5.3], "range": [1.3, 1.1, 0.9], "range_without_RPBE": [1.3, 1.1, 0.9]}}, "backward": {"rev-vdW-DF2_zero_point_change_to_the_top_eV": -0.06, "rev-vdW-DF2_prefactor_over_the_top_at_300_°C_per_s": "6.3e+13", "log10_rate_constant_per_s": {"rev-vdW-DF2": [4.8, 6.4, 7.6], "r²SCAN+rVV10": [3.9, 5.7, 7.0], "optB88-vdW": [5.0, 6.6, 7.8], "RPBE": [6.7, 8.0, 9.0], "range": [2.8, 2.3, 2.0], "range_without_RPBE": [1.1, 0.9, 0.8]}}}, "in_rev-vdW-DF2": {"apart": {"CH3C(C)CH3*": "C to 2 Al and 1 Ti", "CH3C(C)CH2*": "C to 2 Al and 1 Ti; C to 1 Al", "H*": "H to 2 Al and 1 Ti"}, "along_the_path": {"before": {"eV_against_the_top_on_the_structures_mesh": -1.18, "parting_C7–H8_Å": 1.1, "bonded": "C to 2 Al and 1 Ti"}, "top": {"eV_against_the_top_on_the_structures_mesh": 0.0, "parting_C7–H8_Å": 1.77, "bonded": "C to 2 Al and 1 Ti; H to 1 Al"}, "after": {"eV_against_the_top_on_the_structures_mesh": -0.75, "parting_C7–H8_Å": 2.71, "bonded": "C to 2 Al and 1 Ti; C to 1 Al; H to 2 Al"}}, "at_the_top": {"bonds_to_the_slab_Å": {"C1–Al(s)": [2.03, 2.04], "C1–Ti(s)": [2.08], "H8–Al(s)": [1.73]}, "own_bonds_Å": {"C1–C2": 1.44, "C2–C3": 1.51, "C2–C7": 1.38}, "bader_charge_e": -2.1, "bader_charges_e": {"C1": -1.63, "C2": 0.01, "C3": 0.01, "C7": -0.07}, "work_function_eV": {"clean": 4.3, "with_it": 4.12}, "d_band_centre_of_the_bonded_atoms_when_clean_eV": 1.23, "largest_move_of_a_slab_atom_Å": 0.19, "wavenumbers_cm-1": "733i 62 92 145 161 225 257 326 426 470 557 599 712 869 910 978 1002 1012 1124 1259 1341 1361 1414 1426 1493 2892 2946 3013 3027 3116", "structure_Å": "C1 0.00 0.00 0.71; C2 -0.09 -0.45 2.08; C3 1.17 -0.52 2.89; H4 1.95 -1.09 2.35; H5 1.00 -1.00 3.87; H6 1.59 0.48 3.07; C7 -1.25 -1.01 2.58; H8 -1.20 -2.58 1.75; H9 -1.29 -1.37 3.61; H10 -2.21 -0.84 2.09; Ti(s) 0.01 -0.92 -1.15; Al(s) 1.46 1.26 0.07; Al(s) -1.46 1.26 0.04; Al(s) -1.38 -3.24 0.17"}}, "run_times": ["a search for a fragment's poses with the learned potential PET-MAD (94 atoms): 578 s on 16 vCPUs (AMD EPYC).", "a search for a step's saddles with the learned potential PET-MAD (94 atoms): 646 s on 16 vCPUs (Intel Xeon).", "rev-vdW-DF2 search for a saddle and its ends in our DFT code, with the learned potential PET-MAD choosing the steps, 2 runs (94 atoms): 637 to 1,060 s each on 16 vCPUs (Intel Xeon).", "rev-vdW-DF2 relaxation of a slab in our DFT code (84 atoms): 22 s on 16 vCPUs (AMD EPYC).", "rev-vdW-DF2 single point on a slab in our DFT code, with a search for lower electronic states, 3 runs (84 to 94 atoms): 16 to 285 s each on 16 vCPUs (AMD EPYC, Intel Xeon).", "r²SCAN+rVV10 single point on a slab in our DFT code, with a search for lower electronic states, 2 runs (84 to 94 atoms): 87 to 105 s each on 16 vCPUs (AMD EPYC).", "optB88-vdW single point on a slab in our DFT code, with a search for lower electronic states, 2 runs (84 to 94 atoms): 23 to 57 s each on 16 vCPUs (AMD EPYC, Intel Xeon).", "RPBE single point on a slab in our DFT code, with a search for lower electronic states, 2 runs (84 to 94 atoms): 21 to 66 s each on 16 vCPUs (AMD EPYC, Intel Xeon).", "searches for saddles and their ends with a learned potential, and not DFT (94 atoms): 11 s on one shared H100.", "rev-vdW-DF2 force constants of an adsorbate by finite differences in our DFT code, 2 runs (94 atoms): 332 to 592 s each on 16 vCPUs (AMD EPYC, Intel Xeon)."]}